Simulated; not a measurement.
{"formula": "AlN", "space_group": "F-43m", "property": "relaxed structure and ground state", "method": {"name": "revPBE", "program": "dft", "in_general": "The crystal is relaxed with density functional theory in a plane-wave PAW code, using revPBE, a GGA functional, with spin. DFT starts from a learned potential's guess (PET-MAD or PET-OMat) where that lies near the starting structure, and from the starting structure too where the guess goes far. A few collinear magnetic orders are tried wherever a moment survives, and the relaxation keeps the starting symmetry unless such an order lowers it. All this is at 0 K, for perfectly ordered crystals, without zero-point energy, spin–orbit coupling, a Hubbard U or long-range dispersion forces."}, "structure": {"cell": {"a": 4.424}, "sites": [["Al", "4a", 0, 0, 0], ["N", "4c", 0.25, 0.25, 0.25]], "relaxed_in": "revPBE", "starting_structure": "a calculated one from the Materials Cloud three-dimensional crystals database, as copied in the data set Massive Atomic Diversity", "before_relaxation": {"space_group": "F-43m", "cell": {"a": 4.378}, "sites": [["Al", "4a", 0, 0, 0], ["N", "4c", 0.25, 0.25, 0.25]]}}, "values": {"volume_Å3_per_atom": 10.82, "density_g_per_cm3": 3.15, "formation_energy_eV_per_atom": -1.214, "band_gap_eV": 3.33, "least_direct_gap_eV": 3.87, "magnetic_order": "none"}, "notes_on_the_results": {"notes": ["Relaxed AlN: space group F-43m, 2 atoms in the primitive cell, 10.82 Å³ per atom, 3.15 g/cm³", "Neighbours: Al has 4 N at 1.92 Å [AlN₄ tetrahedron]. N has 4 Al at 1.92 Å. The shortest Al–Al distance is 3.13 Å.", "Formation energy: −1.214 eV per atom, from fcc Al (space group Fm-3m) and N₂ molecules.", "Magnetism: no moments survive from a start with parallel spins.", "Band gap (revPBE): 3.33 eV, indirect, from Γ to X. The least direct gap is 3.87 eV, at Γ."]}, "run_times": {"this_calculation": ["revPBE single point, 2 runs (2 atoms): 1 s (432 k-points, spin-polarised) and 1 s (12×12×12 k-mesh) on 4 vCPUs.", "revPBE relaxation (2 atoms, 432 k-points, 5 steps): 2 s on 4 vCPUs (Intel Xeon).", "revPBE single point with band energies, 3 runs (2 atoms, 432 k-points): from 1 s (bands at 96 k-points) to 2 s (bands at 18 k-points) on 4 vCPUs, summing to 4 s.", "Together these used 32 vCPU-seconds."]}}